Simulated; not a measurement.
{"formula": "ZnAl10O16", "space_group": "R3m", "property": "point defect", "of": {"defect": "Si on Al's site", "site": ["Al", "3a", 0, 0, 0.3118]}, "method": {"name": "HSE06 supercell at one k-point, with the atoms held where r²SCAN left them after a search in PBEsol, and corrected for its size", "program": "VASP 6.6.1, with our DFT code for the band gap and the permittivities, and pydefect 0.10.1 for the correction"}, "notes": ["But for a few atoms, the crystal's cell is nearly 2 copies of a smaller one. The smaller cell's bands and phonon branches are folded into this one's zone, so a gap may be direct, or a state or mode lie at Γ, only by that folding.", "Only the nearest neighbours are listed, so longer bonds may be left out.", "The remaining notes are on the crystal's structure and ground state.", "The gap in r²SCAN is typically 20 to 30% too narrow, by our tests."], "caution": "Some of these results are doubtful; see the notes after them.", "structure": {"cell": {"a": 5.656, "c": 27.116}, "sites": [["Zn", "3a", 0, 0, 0.0002], ["Al", "3a", 0, 0, 0.1185], ["Al", "3a", 0, 0, 0.3118], ["Al", "3a", 0, 0, 0.5001], ["Al", "3a", 0, 0, 0.6213], ["Al", "9b", 0.1615, 0.8385, 0.8895], ["Al", "9b", 0.1686, 0.8314, 0.3968], ["O", "3a", 0, 0, 0.1874], ["O", "3a", 0, 0, 0.4344], ["O", "3a", 0, 0, 0.6878], ["O", "3a", 0, 0, 0.9273], ["O", "9b", 0.1542, 0.8458, 0.2676], ["O", "9b", 0.165, 0.835, 0.7629], ["O", "9b", 0.166, 0.834, 0.5237], ["O", "9b", 0.1875, 0.8125, 0.0217]], "relaxed_in": "r²SCAN", "starting_structure": "a calculated one from the Materials Project"}, "values": {"host_band_gap_eV": 6.41, "stable_charges": [1, 0], "further_charges_may_be_stable": true, "transition_levels": [{"charges": "+1/0", "above_valence_band_eV": 6.33, "below_conduction_band_eV": 0.08, "kind": "shallow donor"}]}, "ground_state": {"method": "r²SCAN", "program": "our DFT code", "energy_above_hull_meV_per_atom": 29, "magnetic_order": "none"}, "notes_on_the_results": {"notes": ["Charges from +1 to −1 were calculated, in a supercell of 81 atoms whose images lie 9.6 Å apart. There, at one mean-value k-point, away from Γ, VASP relaxed twelve defect structures with PBEsol, and then, with r²SCAN, the best at each charge that the defect held. A relaxation stops, often at its first step in the second functional, once it is predicted to gain under 4 meV more in the first or 8 meV in the second, and that gain is counted. One that runs out of steps may have up to 50 meV left. The size correction (after Kumagai and Oba) uses a static permittivity of 8.4 to 8.6 by axis. Of three sites it is on the one that is lowest at a charge of +1, by 0.46 and 0.82 eV in PBEsol. Its other charges were started only there, and on another site its levels may differ. Of the six sites that Al has, only three were calculated.", "VASP then ran HSE06 on two of the defect's structures and on the perfect cell, with the atoms held. Those are the states that were stable in r²SCAN or might become so, and the hybrid hasn't tested any other charge. The valence-band top is the perfect cell's highest level, moved by r²SCAN's step from its k-point to the true top, and the gap of 6.4 eV is HSE06's by our DFT code.", "As the Fermi level rises through the gap, the defect's charge goes from +1 to 0. (+1/0) is shallow: no deeper state of its electron was found, and a hydrogen-like model with a calculated band mass of 0.41 free-electron masses binds it by roughly 0.077 eV. No negative state was found to be stable in the gap (but no starting structure put a second electron into the first one's distortion).", "Counting from the valence-band top, the study from r²SCAN's energies, in the same gap, has (+1/0) at 6.12 eV. That study's energy at a charge of 0 isn't plain r²SCAN's, whose self-interaction tends to spread a carrier. The trapped electron's energy is taken from its orbital, as calculated in the same structure without that carrier. Not all of that study's levels are settled.", "At a charge of +1, it has 6 O at 1.76 to 1.84 Å, where Al had 6 O at 1.85 to 1.93 Å.", "A shallow level's depth isn't the hybrid's own, since the model takes its mass and permittivity from the study in r²SCAN. HSE06 often makes so wide a gap too narrow, by a few tenths of an eV or, in the widest, by over 2 eV, so levels may lie further from one edge or both than is given, and one just inside the true gap may be missed."], "on_the_method": {"known_error": "Twenty donors' levels were 0.13 eV from measured ones on average, but the eight deeper than 0.1 eV were 0.3 off and the worst 1.2."}}, "run_times": {"this_property": ["Our DFT code, r²SCAN single point (27 atoms, 32 k-points): 10 s on 4 vCPUs (Intel Xeon Platinum 8488C).", "Our DFT code, HSE06 single point with band energies (27 atoms, 25 k-points, bands at 1 k-point): 41 s on 16 vCPUs (AMD EPYC).", "Our DFT code, r²SCAN single point with band energies (27 atoms, 108 k-points, bands at 4 k-points): 18 s on 4 vCPUs (AMD EPYC).", "Our DFT code, r²SCAN DFPT Γ-point phonons, permittivity and Born charges with their ground state (27 atoms, 32 k-points, further k-points of its own for the field's response): 43 s on 16 vCPUs (AMD EPYC).", "pydefect, finite-size charge corrections, 17 runs: 2 to 3 s each on 4 vCPUs, summing to 39 s.", "Its runs, timed or not, include those on the perfect crystal, and the semilocal search for the defect's structures."]}}